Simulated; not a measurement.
{"material": "Mn₃GaC on CdTe(110)", "family": "metallic compounds on III–V and II–VI semiconductors", "design": {"semiconductor": "CdTe", "face": "(110)", "contact": "Mn3GaC"}, "method": "Our DFT code. The contact is strained by up to 7% to fit the semiconductor's face, in up to eight orientations. For each, the learned potential PET-MAD searches where the two crystals end and how their outer atoms lie. Cells are ranked by its interface energy plus its energy for straining 1 nm of the contact. The lowest four, of those within 0.4 J/m² of the lowest, are relaxed in r²SCAN with PAW at 480 eV. Each alternates semiconductor and contact, with no vacuum and two interfaces, which are searched separately. Unless the face is polar, its barrier is the mean of the two. The electrostatic potential in the semiconductor's middle places the bulk's HSE06 band edges against r²SCAN's Fermi level, and the result is the mean over the cells. A cell's k-mesh is shifted to leave out the zone's centre and its other high-symmetry points, so that r²SCAN's narrow gap holds the Fermi level back less. VASP supplied the edges' small steps from the k-mesh to the true extrema, and the valence edge's rise by spin–orbit coupling.", "check_against_measurements": {"summary": "This method failed its comparison with measurements on such contacts. Against 47 published barriers of cleanly laid contacts on III–V crystals, nearly all pure metals and two on an antimony-covered face, it was 0.30 eV off (root mean square), and 0.19 eV too low on average. The difference between two contacts on one crystal was 0.22 eV off, which is worse than the 0.17 eV of predicting none, though the difference between two semiconductors under one metal did beat that. These compounds, the ordered alloys and interface energies are unchecked. So these values are this method's, and aren't known to be a real contact's.", "properties": {}}, "no_result": "2 of its 2 cells gave no result, as their electrons didn't reach self-consistency, their distances or energies were impossible, or their runs were lost.", "run_times": ["structure search with the learned potential PET-MAD, 3 runs (116 to 186 atoms): 937 to 1,899 s each on 16 vCPUs (AMD EPYC)."]}